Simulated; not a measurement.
{"formula": "FeNi5Zn2", "space_group": "I4/mmm", "property": "magnetic ground state among collinear orders", "method": {"name": "r²SCAN", "program": "dft", "known_error": "On metals of V to Ni other than oxides and halides in our tests, it told rightly whether a magnet has a net moment or is an antiferromagnet in 82 of 96, made strong magnets' net moments 14% too large on average, and gave moments to 13 of 22 that have no magnetic order. Its competing phases and elements may have used any of our builds. Put on one zero, their energies agreed within 0.13 meV per atom in nine of ten, but about one magnetic run in fifty ended in another state."}, "notes": ["The moments are spins alone, and a site's is that within a sphere whose radius is about 0.4 of its atom's shortest bond.", "A label such as Ni1 counts that element's sites, in the structure's order.", "r²SCAN puts the magnetic metals Cr, Fe and Co too low in energy beside many of their compounds, so one that has been made can seem unstable, most of all where that element is among its competing phases.", "Plain r²SCAN's moments in the antiferromagnetic metals that we tested were about right where the measured ones are large, but 1 to 2 μB too high where those are about 2 μB or less. Plain r²SCAN also gives moments, small or large, to many metals that have no magnetic order."], "caution": "Some of these results are doubtful; see the notes after them.", "values": {"magnetic_order": "antiferromagnetic", "kind_of_order_is_decided_in_this_method": true, "net_moment_μB_per_formula_unit": 0.0, "site_moments_μB": {"Fe": [3.15, -3.15], "Ni1": [0.89, -0.89], "Ni2": [0.56, -0.56]}, "list_of_orders": [{"order": "the ground state's order (spins opposed in none of the Fe–Fe pairs at 3.63 Å, none at 7.26 Å and all at 7.29 Å)", "energy_meV_per_magnetic_atom": -20}, {"order": "parallel spins", "energy_meV_per_magnetic_atom": 0}, {"order": "spins opposed in all of the Fe–Fe pairs at 3.63 Å, none at 7.26 Å and half at 7.29 Å", "energy_meV_per_magnetic_atom": 55}, {"order": "spins opposed in half of the Fe–Fe pairs at 3.63 Å, none at 7.26 Å and half at 7.29 Å", "energy_meV_per_magnetic_atom": 56}]}, "structure": {"cell": {"a": 3.632, "c": 13.642}, "sites": [["Fe", "2a", 0, 0, 0], ["Ni", "2b", 0, 0, 0.5], ["Ni", "8g", 0, 0.5, 0.1214], ["Zn", "4e", 0, 0, 0.2503]], "relaxed_in": "r²SCAN", "starting_structure": "a calculated one from the Alexandria database"}, "ground_state": {"method": "r²SCAN", "program": "dft", "energy_above_hull_meV_per_atom": 30}, "notes_on_the_results": {"notes": ["By their coarse meshes of k-points, the list's energies can be several meV off.", "Spins are parallel out to 3.31 Å, and opposed in all of the Ni2–Ni2 pairs at 3.51 Å and in none of the Fe–Fe pairs at 3.63 Å. The spins form (001) layers 1.7 to 3.5 Å apart, three up and three down.", "This is the lowest state found from six collinear starts. The list's distances and energies, per Fe or Ni atom, are from rougher runs with fewer k-points, on the structure relaxed from parallel spins. With the full k-points, and relaxed only where that promised a gain, this state lies 18.8 meV per Fe or Ni atom below parallel spins. Relaxing this order promised next to no gain, so its structure is the one to which the parallel start relaxed. The list leaves out the state without moments, which lies at +301."]}}